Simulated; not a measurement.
{"formula": "Ta4NiIr", "space_group": "I422", "property": "Mössbauer parameters", "of": {"nucleus": "193Ir"}, "method": {"name": "r²SCAN", "program": "dft", "known_error": "These runs use's own PAW data, which differ from the ground state's."}, "notes": ["Spin–orbit coupling is left out, which can move the gradients at and beside Ta and Ir. In our tests it moved some heavy elements' by next to nothing, and Bi's in Bi₂Se₃ by over half."], "structure": {"cell": {"a": 6.264, "c": 5.019}, "sites": [["Ta", "8j", 0.3424, 0.8424, 0.25], ["Ni", "2a", 0, 0, 0], ["Ir", "2b", 0, 0, 0.5]], "relaxed_in": "r²SCAN", "starting_structure": "a guess, made by putting other elements into another crystal's structure, and relaxing or resizing it with learned potentials"}, "values": {"sites": {"Ir": {"isomer_shift_mm_per_s": 2.7, "quadrupole_splitting_mm_per_s": -0.62, "Vzz_1e21_V_per_m2": -3.99, "asymmetry": 0, "Vzz_axis": "along c (towards a neighbouring Ni)"}}}, "ground_state": {"method": "r²SCAN", "program": "dft", "energy_above_hull_meV_per_atom": 77, "magnetic_order": "none"}, "notes_on_the_results": {"notes": ["The parameters are for atoms at rest. Velocities are for the γ ray of 73 keV. The splitting has the sign of eQVzz, for the ground level's tabulated quadrupole moment Q of +751 mb (Stone, IAEA, INDC(NDS)-0833, 2021).", "By Löwdin's projections in the DFT code, Ir's d orbitals hold 7.86 electrons, and dxy + dx²−y² − (dxz + dyz)/2 − dz² is +0.03, with z along the axis of Vzz. These counts move charge from anions to cations, so they compare only between sites with like neighbours, and to about 0.03 electron. A positive imbalance makes Vzz more positive, but uneven p orbitals, which aren't counted, often outweigh it.", "The isomer shift is against Ir metal, from the density at the nucleus by a straight line that is fitted to the measured shifts of 7 sites. So few sites make the known error itself unsure, and five of them are complex ions, which we calculated in salts of our own choice."]}, "run_times": {"this_property": ["r²SCAN single point with electric field gradients (6 atoms, 16×16×16 k-mesh): 99 s on 4 vCPUs (Intel Xeon).", "r²SCAN single point with electric field gradients on a coarser k-mesh as a check (6 atoms, 13×13×13 k-mesh): 83 s on 4 vCPUs (Intel Xeon).", "r²SCAN single point (6 atoms, 864 k-points): 23 s on 4 vCPUs (AMD EPYC).", "Together these used 14 vCPU-minutes."]}}